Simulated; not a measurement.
{"formula": "Ba(O2)3", "space_group": "C2/c", "property": "refractive index and optical absorption", "method": {"name": "r²SCAN by independent particles, moved to HSE06's gap, without excitons, local fields, phonons or spin–orbit coupling", "program": "dft", "known_error": "We have no test on magnets, and in our tests on 54 other crystals with direct gaps over 1.2 eV, it missed the refractive index measured below the gap by 3% on average."}, "notes": ["The onsets share the error of HSE06's gap. We have no test on such magnets, and in our tests on 44 magnetic insulators of 3d metals HSE06 missed the measured gap by 0.7 eV on average.", "Coordinates of k are in the reciprocal axes of the conventional cell.", "The remaining notes are on the crystal's structure and ground state.", "A crystal with this formula and space group has been made, but this one began from another, predicted structure, and needn't have the same arrangement of atoms.", "Where the moments lie on non-metals, the gap in r²SCAN can be far narrower than a hybrid functional's.", "r²SCAN can choose the wrong magnetic order, or give one to a crystal that really has none."], "caution": "Some of these results are doubtful; see the notes after them.", "structure": {"cell": {"a": 6.618, "b": 11.213, "c": 6.761, "beta": 93.74}, "sites": [["Ba", "4e", 0, 0.1706, 0.25], ["O", "8f", 0.1763, 0.0403, 0.6212], ["O", "8f", 0.1713, 0.263, 0.9373], ["O", "8f", 0.2099, 0.3762, 0.4281]], "relaxed_in": "r²SCAN", "starting_structure": "a calculated one from the Alexandria database"}, "values": {"refractive_index_at_long_wavelengths": 2.63, "electronic_permittivity": 7.43, "refractive_index_at_589_nm": 1.19, "refractive_index_at_589_nm_by_polarisation": {"along b": 0.94, "at 36° from a": 1.11, "at 33° from c": 1.5}, "birefringence_at_long_wavelengths": 1.707, "birefringence_at_589_nm": 0.563, "abbe_number": null, "onset_of_direct_absorption_at_1_per_μm_eV": 0.67, "onset_above_band_gap_eV": 0.02, "onset_of_direct_absorption_at_10_per_μm_eV": 0.7, "direct_absorption_at_589_nm_per_μm": 7.0, "efficiency_of_an_ideal_solar_cell_0.5_μm_thick_by_direct_absorption_percent": 19.9}, "ground_state": {"method": "r²SCAN", "program": "dft", "energy_above_hull_meV_per_atom": 99, "magnetic_order": "antiferromagnetic", "kind_of_order_is_decided_in_this_method": false}, "notes_on_the_results": {"notes": ["Every transition is moved up by 0.39 eV, which makes the least direct gap 0.67 eV, as in HSE06. That is also its band gap, to within 0.02 eV.", "The transition across r²SCAN's least direct gap, at the zone-boundary point k = (0.5, 0.5, −0.5), is weak: its Kane energy 2|p|²/m is 0.04 eV, as a mean over polarisations. No transition at that point up to 3.0 eV higher has a mean Kane energy of 1 eV. But absorption is strong just above that gap, so the transition across the least direct gap doesn't describe the edge.", "Some polarisation reaches 1 per μm at 0.67 eV, and at 1.00 eV all of them do, a spread of 0.33 eV. The first polarisation lies along b and the last at 20° from c, 90° apart.", "Up to 8 eV, the mean ε₂, smoothed, has 7 peaks, of which the lowest in energy and the most prominent are 15 at 0.8 eV, 1.5 at 1.5 eV, 2.9 at 6.2 eV and 4.2 at 7.1 eV.", "Light of 589 nm lies above the direct gap, so the index there is the real part of a complex one, which we haven't tested and which can change fast with the wavelength. The mean index rises by 0.4770 from 656 to 486 nm, for an Abbe number of 0.4, which doesn't count, since the crystal absorbs at or near those wavelengths.", "The mean indices, the absorption, its onsets and the efficiency are from n and k averaged over the three principal polarisations, whose permittivities are the eigenvalues of the complex tensor. The electronic permittivity is the mean of those eigenvalues in the static limit, and so needn't be the mean index squared. At 589 nm the three polarisations have indices of 0.94, 1.14 and 1.48, and coefficients 4πk/λ of 12, 7.0 and 2.0 per μm. The principal polarisations aren't all linear here, so their indices differ from those of linear ones, which give the birefringence. The onsets that are given for single polarisations are for linear ones, which needn't be these. Where the polarisations differ much, a real film or powder can be far from their mean, depending on its grains' size and orientation.", "Sunlight (AM1.5G) offers 61.1 mA/cm² above the band gap of 0.65 eV, of which a film 500 nm thick on a mirror, with no reflection at its front, absorbs 57.4. With only the radiative loss of a perfect absorber with that gap, a film's efficiency would be 19.9%. That is as uncertain as the absorption near the edge.", "At photon energies where a polarisation has a negative ε₁ and an ε₂ under 0.05, it reflects light and hardly absorbs it, so its k counts as zero in the absorption, the onsets and the efficiency.", "The shift exceeds the gap that it corrects, so the strength of the absorption near the edge is uncertain. Where that absorption is strong, the index is uncertain too, even at long wavelengths. In a magnet one shift for all transitions is crude, and those within an ion's own shell, which colour many such crystals, are missing. Local fields, which are strong in a molecule or a molecular ion, would lower the index most along its bonds, and can halve the birefringence.", "The remaining notes are on the crystal's structure and ground state.", "Started from a learned potential's guess instead, DFT relaxes the crystal into another form, with space group C2/c and 16.90 Å³ per atom, which is 3 meV per atom lower.", "Another structure of this formula, one from the Materials Project in space group Pbca, lies 27 meV per atom below the crystal."]}, "run_times": {"this_property": ["HSE06 single point with band energies, 2 runs (14 atoms, 32 k-points, spin-polarised): 39 s (bands at 7 k-points) and 41 s (bands at 2 k-points) on 16 vCPUs (AMD EPYC).", "r²SCAN single point with independent-particle optics, 2 runs (14 atoms, 180 k-points, spin-polarised): 60 s (1 k-point for the optics, 28 empty bands) and 25 min (60 empty bands) on 16 vCPUs (AMD EPYC).", "Together these used 7.2 vCPU-hours."]}}